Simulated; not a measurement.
{"formula": "HgNiGe2O6", "space_group": "C2/c", "property": "relaxed structure and formation energy", "method": {"name": "r²SCAN+U (U = 2.4 eV on Ni)", "program": "dft", "known_error": "On oxides and halides with a U in our tests, it missed measured formation enthalpies by 0.03 eV per atom and volumes by 1% on average. Its competing phases and elements may have used any of our builds. Put on one zero, their energies agreed within 0.13 meV per atom in nine of ten, but about one magnetic run in fifty ended in another state."}, "notes": ["A learned potential took the relaxation's first steps, and DFT finished it. No distortion of lower symmetry was looked for, except any that an order of spins or orbitals brings, so the crystal may be unstable against one.", "The values with spin–orbit coupling rest on a further run, with no atom moved and the spins started along c. All the others leave it out.", "The hull is built from a list of measured and predicted phases of these elements, in the same method. Most of those were relaxed by a learned potential and then loosely by DFT, which in a few left the potential's cell as it was.", "The energies of the metals with a U, and of O₂, F₂ and Cl₂, each have a shift that is fitted to measured formation enthalpies.", "A label such as O1 counts that element's sites, in the structure's order.", "Our list of phases has no other structure of this formula, so none was compared.", "In our tests on oxides of divalent Mn or Ni, the gap in r²SCAN with a U was mostly too narrow, by up to 1.8 eV.", "r²SCAN+U can choose the wrong magnetic order, or give one to a crystal that really has none."], "structure": {"cell": {"a": 10.143, "b": 9.274, "c": 5.479, "beta": 108.16}, "sites": [["Hg", "4e", 0, 0.2178, 0.25], ["Ni", "4e", 0, 0.5888, 0.25], ["Ge", "8f", 0.2065, 0.0889, 0.7672], ["O", "8f", 0.1139, 0.425, 0.1263], ["O", "8f", 0.1278, 0.2527, 0.647], ["O", "8f", 0.1383, 0.0373, 0.0143]], "relaxed_in": "r²SCAN+U (U = 2.4 eV on Ni)", "before_relaxation": {"source": "a calculated one from the Alexandria database", "space_group": "C2/c", "cell": {"a": 10.293, "b": 9.411, "c": 5.549, "beta": 108.32}, "sites": [["Hg", "4e", 0, 0.2176, 0.25], ["Ni", "4e", 0, 0.5895, 0.25], ["Ge", "8f", 0.2074, 0.0887, 0.7682], ["O", "8f", 0.1132, 0.425, 0.1249], ["O", "8f", 0.1282, 0.2519, 0.649], ["O", "8f", 0.139, 0.0369, 0.0146]]}}, "values": {"formation_energy_eV_per_atom": -1.484, "energy_above_hull_meV_per_atom": 30, "band_gap_eV": 1.86, "gap_is_direct": false, "least_direct_gap_eV": 1.91, "density_g_per_cm3": 6.79, "volume_Å3_per_atom": 12.24, "magnetic_order": "antiferromagnetic", "kind_of_order_is_decided_in_this_method": true, "net_moment_μB_per_formula_unit": 0.0, "formation_energy_with_spin_orbit_eV_per_atom": -1.48, "band_gap_with_spin_orbit_eV": 1.84, "dimensions_of_bonding": 3, "is_polar": false, "nearest_neighbours_Å": {"Ge–O": 1.74, "Ni–O": 2.03, "Hg–O": 2.18}, "neighbours": {"Hg": "6 O (2 at 2.18, 2 at 2.44 and 2 at 2.75 Å) [2 more O at 2.90 Å]", "Ni": "6 O (2 at 2.03, 2 at 2.14 and 2 at 2.15 Å) [NiO₆ octahedron, angles 80 to 96°]", "Ge": "4 O at 1.74 to 1.78 Å [GeO₄ tetrahedron, angles 105 to 120°]", "O1": "1 Ge at 1.74 Å, 2 Ni at 2.03 and 2.14 Å and 1 Hg at 2.44 Å", "O2": "1 Ge at 1.75 Å, 1 Ni at 2.15 Å and 1 Hg at 2.18 Å", "O3": "2 Ge at 1.77 and 1.78 Å (129° apart) and 1 Hg at 2.75 Å"}, "shortest_distances_of_other_pairs_Å": {"Hg–Ge": 3.19, "Ni–Ni": 3.2, "Ge–Ge": 3.2, "Hg–Ni": 3.27, "Ni–Ge": 3.31}, "lowest_mixture_of_other_formulas": [{"formula": "GeO2", "space_group": "P4_2/mnm", "share_of_atoms": 0.45, "formation_energy_eV_per_atom": -1.917, "structure_is_from": "the Materials Project"}, {"formula": "Ni2GeO4", "space_group": "Fd-3m", "share_of_atoms": 0.35, "formation_energy_eV_per_atom": -1.587, "structure_is_from": "the Materials Project"}, {"formula": "HgO", "space_group": "Pnma", "share_of_atoms": 0.2, "formation_energy_eV_per_atom": -0.477, "structure_is_from": "the Materials Project"}], "energy_above_that_mixture_meV_per_atom": 30}, "notes_on_the_results": {"notes": ["Through its 6 O, Hg shares edges with 3 Ni, and corners with 8 Ge. Through its 6 O, Ni shares edges with 3 Hg and 2 Ni, and corners with 6 Ge. Through its 4 O, Ge shares corners with 4 Hg, 3 Ni and 2 Ge (Ge–O–Ge 129°).", "The formation energy is relative to solid Hg, Ni's fitted energy, diamond Ge and O₂'s fitted energy.", "Occupations of the d shells' natural orbitals, out of 1 for each spin, with U = 2.4 eV on Ni: Ni, majority 1.00 × 3, 0.99 × 2 and minority 1.00 × 3, 0.14, 0.11.", "The band gap is indirect, from a point near k = (0.3, 0.01, −0.3) to Γ. The least direct gap lies at Γ. Here k is in the reciprocal axes of the conventional cell."]}, "run_times": {"relaxation_and_ground_state": ["The learned potential PET-OMat, first guess at the structure, which DFT may not use (20 atoms): 7 s on 4 vCPUs (AMD EPYC).", "r²SCAN+U single point, 8 runs (20 atoms): from 11 s (30 k-points, light settings) to 32 s (30 k-points, spin-polarised, light settings) on 4 vCPUs (Intel Xeon), summing to 2.9 min.", "r²SCAN+U single point, 10 runs (spin-polarised): from 8 s (40 atoms, 15 k-points, light settings) to 60 s (20 atoms, 168 k-points) on 16 vCPUs (Intel Xeon), summing to 3.2 min.", "r²SCAN+U relaxation (20 atoms, 40 k-points, spin-polarised, 7 steps): 22 s on 16 vCPUs (Intel Xeon).", "r²SCAN+U single point with band energies, 4 runs (20 atoms, spin-polarised): from 19 s (30 k-points, bands at 12 k-points) to 73 s (168 k-points, bands at 88 k-points) on 16 vCPUs (Intel Xeon), summing to 3.3 min.", "r²SCAN+U+SOC single point with band energies (20 atoms, 30 k-points, bands at 12 k-points): 35 s on 16 vCPUs (Intel Xeon).", "Together these used 2.2 vCPU-hours."]}}